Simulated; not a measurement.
{"formula": "Zr12PtIn3", "space_group": "P4/mmm", "property": "relaxed structure and formation energy", "method": {"name": "r²SCAN", "program": "dft", "known_error": "On alloys and other crystals with few anions or none in our tests, it missed measured formation enthalpies by 0.05 eV per atom and volumes by 1.5% on average. Its competing phases and elements may have used any of our builds. Put on one zero, their energies agreed within 0.13 meV per atom in nine of ten, but about one magnetic run in fifty ended in another state."}, "notes": ["A learned potential took the relaxation's first steps, and DFT finished it. No distortion of lower symmetry was looked for, except any that an order of spins or orbitals brings, so the crystal may be unstable against one.", "The values with spin–orbit coupling rest on a further run, with no atom moved. All the others leave it out.", "The hull is built from a list of measured and predicted phases of these elements, in the same method. Most of those were relaxed by a learned potential and then loosely by DFT, which in a few left the potential's cell as it was.", "In our tests the cohesive energies of 22 transition metals missed by 0.4 eV per atom on average, and a compound carries its elements' errors in proportion.", "The states at the Fermi level are averaged over about 0.1 eV.", "A label such as Zr1 counts that element's sites, in the structure's order.", "The formation energy is relative to ω-Zr (lower in r²SCAN than its usual form), fcc Pt and tetragonal In.", "Our list of phases has no other structure of this formula, so none was compared."], "values": {"formation_energy_eV_per_atom": -0.327, "energy_above_hull_meV_per_atom": 54, "cohesive_energy_eV_per_atom": 5.4, "band_gap_eV": 0.0, "states_at_fermi_level_per_eV_per_atom": 1.01, "unenhanced_sommerfeld_coefficient_mJ_per_K2_per_mol_of_atoms": 2.38, "density_g_per_cm3": 7.8, "volume_Å3_per_atom": 21.75, "magnetic_order": "none", "formation_energy_with_spin_orbit_eV_per_atom": -0.33, "band_gap_with_spin_orbit_eV": 0.0, "states_at_fermi_level_with_spin_orbit_per_eV_per_atom": 0.96, "dimensions_of_bonding": 3, "is_polar": false, "nearest_neighbours_Å": {"Zr–Pt": 3.05, "Zr–Zr": 3.05, "Zr–In": 3.13}, "neighbours": {"Zr1": "8 Zr at 3.05 Å and 4 Pt at 3.13 Å [cuboctahedron]", "Zr2 and Zr3": "4 In at 3.13 Å and 8 Zr at 3.15 to 3.18 Å [cuboctahedron]", "Zr4": "8 Zr (2 at 3.05, 4 at 3.13 and 2 at 3.15 Å), 2 Pt at 3.05 Å and 2 In at 3.16 Å [cuboctahedron]", "Zr5": "8 Zr (4 at 3.13, 2 at 3.15 and 2 at 3.18 Å) and 4 In (2 at 3.15 and 2 at 3.18 Å) [cuboctahedron]", "Pt": "12 Zr (8 at 3.05 and 4 at 3.13 Å) [cuboctahedron]", "In1 and In2": "12 Zr at 3.13 to 3.18 Å [cuboctahedron]"}, "lowest_mixture_of_other_formulas": [{"formula": "Zr3In", "space_group": "Pm-3m", "share_of_atoms": 0.75, "formation_energy_eV_per_atom": -0.298, "structure_is_from": "the Materials Project"}, {"formula": "Zr3Pt", "space_group": "I-42m", "share_of_atoms": 0.25, "formation_energy_eV_per_atom": -0.63, "structure_is_from": "our own calculations"}], "energy_above_that_mixture_meV_per_atom": 54}, "structure": {"cell": {"a": 4.428, "c": 17.751}, "sites": [["Zr", "1a", 0, 0, 0], ["Zr", "1b", 0, 0, 0.5], ["Zr", "2g", 0, 0, 0.2447], ["Zr", "4i", 0, 0.5, 0.1181], ["Zr", "4i", 0, 0.5, 0.3737], ["Pt", "1c", 0.5, 0.5, 0], ["In", "1d", 0.5, 0.5, 0.5], ["In", "2h", 0.5, 0.5, 0.2449]], "relaxed_in": "r²SCAN", "before_relaxation": {"source": "a calculated one from the Alexandria database", "space_group": "P4/mmm", "cell": {"a": 4.438, "c": 17.772}, "sites": [["Zr", "1a", 0, 0, 0], ["Zr", "1b", 0, 0, 0.5], ["Zr", "2g", 0, 0, 0.245], ["Zr", "4i", 0, 0.5, 0.1186], ["Zr", "4i", 0, 0.5, 0.3739], ["Pt", "1c", 0.5, 0.5, 0], ["In", "1d", 0.5, 0.5, 0.5], ["In", "2h", 0.5, 0.5, 0.2454]]}}, "notes_on_the_results": {"notes": ["No lower state came from starting with parallel or opposed spins. The first, coarse run had moments, which died in the relaxation."]}, "run_times": {"relaxation_and_ground_state": ["The learned potential PET-MAD, first guess at the structure, which DFT may not use (16 atoms): 7 s on 4 vCPUs (AMD EPYC).", "r²SCAN single point, 17 runs (16 atoms): from 17 s (98 k-points, light settings) to 98 s (98 k-points, spin-polarised, light settings) on 4 vCPUs (Intel Xeon), summing to 16 min.", "r²SCAN single point, 4 runs: from 16 s to 35 s (both of those: 16 atoms, 98 k-points, spin-polarised, light settings) on 16 vCPUs (Intel Xeon), summing to 92 s.", "r²SCAN relaxation, 2 runs (16 atoms, 128 k-points, spin-polarised, 5 steps): 46 to 48 s each on 16 vCPUs (Intel Xeon).", "r²SCAN single point with band energies (16 atoms, 243 k-points, bands at 100 k-points): 15 s on 16 vCPUs (Intel Xeon).", "r²SCAN single point with density of states (16 atoms, 50 k-points, 400-point k-mesh for the density of states): 8 s on 16 vCPUs (Intel Xeon).", "r²SCAN+SOC single point with density of states (16 atoms, 50 k-points, 400-point k-mesh for the density of states): 31 s on 16 vCPUs (Intel Xeon).", "Together these used 2.1 vCPU-hours."]}}